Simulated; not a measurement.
{"formula": "RbMg3CdSb3", "space_group": "Pmm2", "property": "band gap", "method": {"name": "HSE06, without phonons or spin–orbit coupling, but for the values that name the coupling", "program": "dft", "known_error": "In our tests on 150 semiconductors to which it gave 1 to 4 eV, HSE06 missed the measured gap by 0.3 eV on average, and was up to about 1 eV too narrow in ionic ones."}, "notes": ["HSE06's band edges were sought on its k-mesh, at points where the ground state's bands lie at or near their edges, and where its own levels pointed to a narrower gap. So a place that symmetry doesn't fix is usually taken from those bands, and is only rough.", "The change that spin–orbit coupling makes to the gap is from HSE06 made self-consistent with it.", "In our tests on 16 gaps under 4 eV, HSE06 with the coupling was 0.2 eV narrower than measured on average, and it can be 1 eV narrower in an ionic crystal.", "Coordinates of k are in the reciprocal axes of the conventional cell."], "values": {"band_gap_eV": 1.19, "gap_type": "indirect", "valence_top_at": "near k = (0.08, 0.09, 0)", "conduction_bottom_at": "Γ", "least_direct_gap_eV": 1.23, "least_direct_gap_at": "Γ", "band_gap_with_spin_orbit_eV": 1.03, "gap_type_with_spin_orbit": "indirect, but nearly direct", "least_direct_gap_with_spin_orbit_eV": 1.04}, "structure": {"cell": {"a": 4.671, "b": 4.698, "c": 11.192}, "sites": [["Rb", "1a", 0, 0, 0], ["Mg", "1b", 0, 0.5, 0.3343], ["Mg", "1c", 0.5, 0, 0.3339], ["Mg", "1c", 0.5, 0, 0.6615], ["Cd", "1b", 0, 0.5, 0.6626], ["Sb", "1a", 0, 0, 0.4947], ["Sb", "1d", 0.5, 0.5, 0.1953], ["Sb", "1d", 0.5, 0.5, 0.8058]], "relaxed_in": "r²SCAN+rVV10", "starting_structure": "a calculated one from the Open Quantum Materials Database"}, "ground_state": {"method": "r²SCAN+rVV10", "program": "dft", "energy_above_hull_meV_per_atom": 0, "band_gap_eV": 1.01, "band_gap_with_spin_orbit_eV": 0.88, "magnetic_order": "none"}, "notes_on_the_results": {"notes": ["At their nearest, the two edges' k-points lie 0.16 Å⁻¹ apart."]}, "run_times": {"this_property": ["HSE06 single point with band energies, 2 runs (8 atoms): 11 s (18 k-points, bands at 2 k-points) and 34 s (64 k-points, bands at 3 k-points) on 16 vCPUs.", "HSE06+SOC single point with band energies (8 atoms, 18 k-points, bands at 2 k-points): 77 s on 16 vCPUs (Intel Xeon).", "Together these used 33 vCPU-minutes."]}}